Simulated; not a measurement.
{"formula": "ScCo3C", "space_group": "Pm-3m", "property": "relaxed structure and formation energy", "method": {"name": "r²SCAN", "program": "dft", "known_error": "On magnetic metals in our tests, it missed measured formation enthalpies by 0.08 eV per atom and volumes by 2% on average. Its competing phases and elements may have used one too. Put on one zero, their energies agreed within 0.13 meV per atom in nine of ten, but about one magnetic run in fifty ended in another state."}, "notes": ["A learned potential took the relaxation's first steps, and DFT finished it. No distortion of lower symmetry was looked for, except any that an order of spins or orbitals brings, so the crystal may be unstable against one.", "The hull is built from a list of measured and predicted phases of these elements, in the same method. Most of those were relaxed by a learned potential and then loosely by DFT, which in a few left the potential's cell as it was.", "In our tests the cohesive energies of 22 transition metals missed by 0.4 eV per atom on average, and a compound carries its elements' errors in proportion.", "The states at the Fermi level are averaged over about 0.1 eV.", "Our list of phases has no other structure of this formula, so none was compared.", "r²SCAN puts the magnetic metals Cr, Fe and Co too low in energy beside many of their compounds, so one that has been made can seem unstable, most of all where that element is among its competing phases. In our tests, the formation energies of CoSb, Co₂P, Zr₂Co, HfCo₂, FeGe, FeSi and Cr₃Si lay about 0.1 to 0.2 eV per atom above measured ones, but those of Pt's alloys with Cr or Fe (CrPt₃, FePt, FePt₃ and Fe₃Pt) lay about as far below.", "r²SCAN can give a metal moments that are too large, or that the real one lacks, and can choose the wrong order."], "structure": {"cell": {"a": 3.833}, "sites": [["Sc", "1a", 0, 0, 0], ["Co", "3c", 0, 0.5, 0.5], ["C", "1b", 0.5, 0.5, 0.5]], "relaxed_in": "r²SCAN", "before_relaxation": {"source": "a calculated one from the Materials Project", "space_group": "Pm-3m", "cell": {"a": 3.781}, "sites": [["Sc", "1a", 0, 0, 0], ["Co", "3c", 0, 0.5, 0.5], ["C", "1b", 0.5, 0.5, 0.5]]}}, "values": {"formation_energy_eV_per_atom": -0.171, "energy_above_hull_meV_per_atom": 84, "cohesive_energy_eV_per_atom": 5.34, "band_gap_eV": 0.0, "states_at_fermi_level_per_eV_per_atom": 0.45, "unenhanced_sommerfeld_coefficient_mJ_per_K2_per_mol_of_atoms": 1.06, "density_g_per_cm3": 6.9, "volume_Å3_per_atom": 11.26, "magnetic_order": "ferromagnetic", "kind_of_order_is_decided_in_this_method": true, "net_moment_μB_per_formula_unit": 3.2, "dimensions_of_bonding": 3, "is_polar": false, "nearest_neighbours_Å": {"Co–C": 1.92, "Sc–Co": 2.71}, "neighbours": {"Sc": "12 Co at 2.71 Å [cuboctahedron]", "Co": "2 C at 1.92 Å (180° apart), 4 Sc at 2.71 Å and 8 Co at 2.71 Å", "C": "6 Co at 1.92 Å [CCo₆ octahedron]"}, "shortest_distances_of_other_pairs_Å": {"Sc–Sc": 3.83}, "lowest_mixture_of_other_formulas": [{"formula": "Co", "share_of_atoms": 0.45}, {"formula": "Sc3CoC4", "space_group": "Immm", "share_of_atoms": 0.4, "formation_energy_eV_per_atom": -0.535, "structure_is_from": "the Materials Project"}, {"formula": "ScCo2", "space_group": "Fd-3m", "share_of_atoms": 0.15, "formation_energy_eV_per_atom": -0.275, "structure_is_from": "the Materials Project"}], "energy_above_that_mixture_meV_per_atom": 84}, "notes_on_the_results": {"notes": ["The formation energy is relative to hcp Sc (ferromagnetic in r²SCAN, unlike the real metal; the moments lower it by about 40 meV per atom), ferromagnetic fcc Co (lower in r²SCAN than its usual form) and graphite.", "The relaxed crystal is itself among the listed phases, one from the Materials Project, and the Materials Project or the COD lists a sample in its space group."]}, "run_times": {"relaxation_and_ground_state": ["r²SCAN single point, 10 runs: from 3 s (5 atoms, 864 k-points, light settings) to 14 s (10 atoms, 432 k-points, spin-polarised, light settings) on 4 vCPUs (AMD EPYC), summing to 81 s.", "r²SCAN single point, 4 runs (spin-polarised): from 7 s (20 atoms, 256 k-points, light settings) to 14 s (20 atoms, 500 k-points) on 16 vCPUs (AMD EPYC), summing to 37 s.", "r²SCAN relaxation (5 atoms, 686 k-points, spin-polarised, 5 steps): 10 s on 4 vCPUs (AMD EPYC).", "r²SCAN relaxation, 3 runs (spin-polarised): from 11 s (10 atoms, 7×7×7 k-mesh, 5 steps) to 25 s (20 atoms, 196 k-points, 7 steps) on 16 vCPUs (AMD EPYC), summing to 49 s.", "r²SCAN single point with band energies (5 atoms, 2,048 k-points, bands at 140 k-points, spin-polarised): 13 s on 4 vCPUs (AMD EPYC).", "Together these used 30 vCPU-minutes."]}}